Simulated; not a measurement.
{"formula": "Mn2P2S7", "space_group": "C2", "property": "lattice thermal conductivity", "of": {"temperature_K": 600}, "method": {"name": "the phonons' Boltzmann equation with three-phonon, four-phonon and isotope scattering but none by spins, and wave-like tunnelling between branches, on forces from r²SCAN", "program": "The DFT code, phono3py 4.13 and FourPhonon 1.3, with our own scripts for the force constants", "known_error": "In our test of r²SCAN near 300 K on 7 crystals with such strongly damped phonons, it was typically a factor of 1.4 from the measured value, and mostly too low. None of those was a metal or a magnet, or held hydrogen."}, "notes": ["The crystal is taken as perfectly ordered, and any mixing of its elements on one kind of site, as in a solid solution, would usually lower the conductivity, and greatly if their masses differ widely.", "The conductivity is a mean over directions, for the perfect lattice as it is at 0 K, whether or not that survives to this temperature.", "The force constants were fitted to the forces in 70 randomly displaced supercells, with Born charges found by perturbation theory with PBEsol+U, on the crystal as relaxed in that, with a U of 3.9 eV on Mn.", "The forces are those of the antiferromagnetic state that was calculated, at 0 K. Heat that the spins carry is left out, and so is their scattering of phonons. That scattering would lower the lattice's part, above all where the spins are disordered. In our test at 300 K, MnF₂, MnO and MnTe, and NiO and Fe₂O₃ with a U, came out at 0.7 to 1.4 times their measured conductivities, but Cr₂O₃ at 3.4 times.", "The strongest bonds set the cubic forces' share, which says little of a loosely held atom.", "The carriers' medians are weighted by the heat that each mode carries, and that of the free path needn't be the product of the other two. These medians follow whichever modes still carry the heat, so more scattering can raise them.", "Branches are counted from the lowest at each wavevector.", "The phonons' mesh has 770 wavevectors, and a listed mode's share of the heat is that of all its equivalent wavevectors together. The modes nearest Γ also stand for the longer waves that the mesh misses, so their shares, and those of the lowest frequencies, depend on the mesh. The four-phonon rates are sampled at random, so the lifetime and share of a mode that is scattered mostly that way can be far off.", "Tunnelling between branches is in the conductivity, and is left out of the shares of the heat and of the medians.", "An element's sites are numbered in the order in which the structure lists them.", "The heat capacity and the diffusivity too are the vibrations' alone.", "Wavevectors q are in the reciprocal axes of the conventional cell.", "The remaining notes are on the crystal's structure and ground state.", "r²SCAN can choose the wrong magnetic order, or give one to a crystal that really has none."], "caution": "Some of these results are doubtful; see the notes after them.", "values": {"conductivity_W_per_m_K": 1.1, "conductivity_by_axis_W_per_m_K": {"a": 1.1, "b": 0.95, "c": 1.1}, "principal_conductivities_W_per_m_K": [0.95, 1.0, 1.4], "isotopically_pure_conductivity_W_per_m_K": 1.1, "conductivity_in_100_nm_grains_W_per_m_K": 0.91, "conductivity_by_axis_within_one_100_nm_grain_W_per_m_K": {"a": 0.95, "b": 0.77, "c": 0.93}, "frequency_below_which_heat_is_carried_in_100_nm_grains_cm-1": {"50%": 36, "90%": 106}, "percent_of_heat_by_the_lowest_three_branches_in_100_nm_grains": 82, "lattice_thermal_diffusivity_mm2_per_s": 0.63, "isochoric_heat_capacity_MJ_per_m3_K": 1.74, "heat_carriers": {"median_free_path_nm": 19, "median_speed_km_per_s": 2.3, "median_lifetime_ps": 7.7, "percent_of_heat_capacity_that_carries_half_the_heat": 0.57}, "frequency_below_which_heat_is_carried_cm-1": {"50%": 33, "90%": 76}, "percent_of_heat_by_frequency_cm-1": {"0 to 20": 20, "20 to 40": 44, "40 to 60": 21, "60 to 80": 5, "80 to 100": 1, "100 to 120": 1, "120 to 140": 1, "140 to 160": 1, "over 160": 5}, "percent_of_heat_by_branch": {"1": 35, "2": 30, "3": 21, "4": 3, "5": 1, "6": 1, "7 to 33": 9}, "modes_that_carry_the_most_heat": [{"branch": 2, "at": "q = (1/5, 1/11, 0)", "equivalent_wavevectors": 4, "frequency_cm-1": 21, "speed_km_per_s": 2.9, "lifetime_ps": 18, "percent_of_heat": 2.3}, {"branch": 1, "at": "q = (1/5, 1/11, −1/7)", "equivalent_wavevectors": 4, "frequency_cm-1": 18, "speed_km_per_s": 2.9, "lifetime_ps": 18, "percent_of_heat": 2.2}, {"branch": 3, "at": "q = (1/5, 1/11, 0)", "equivalent_wavevectors": 4, "frequency_cm-1": 36, "speed_km_per_s": 4.0, "lifetime_ps": 9.0, "percent_of_heat": 2.2}, {"branch": 3, "at": "q = (0, 1/11, 1/7)", "equivalent_wavevectors": 4, "frequency_cm-1": 33, "speed_km_per_s": 4.0, "lifetime_ps": 9.0, "percent_of_heat": 2.1}, {"branch": 2, "at": "q = (0, 0, 1/7)", "equivalent_wavevectors": 2, "frequency_cm-1": 12, "speed_km_per_s": 2.1, "lifetime_ps": 55, "percent_of_heat": 2.1}, {"branch": 3, "at": "q = (0, 1/11, 0)", "equivalent_wavevectors": 2, "frequency_cm-1": 20, "speed_km_per_s": 3.8, "lifetime_ps": 19, "percent_of_heat": 2.0}, {"branch": 1, "at": "q = (0, 1/11, 1/7)", "equivalent_wavevectors": 4, "frequency_cm-1": 16, "speed_km_per_s": 2.8, "lifetime_ps": 17, "percent_of_heat": 2.0}, {"branch": 3, "at": "q = (1/5, 0, 0)", "equivalent_wavevectors": 2, "frequency_cm-1": 26, "speed_km_per_s": 4.0, "lifetime_ps": 12, "percent_of_heat": 1.9}], "heat_capacity_weighted_anharmonic_linewidth_percent_of_frequency": 5.2, "cubic_forces_at_classical_thermal_displacements_percent_of_harmonic": 24, "four_phonon_percent_of_heat_carrying_phonons_scattering": 26, "tunnelling_percent_of_conductivity": 19}, "structure": {"cell": {"a": 10.71, "b": 5.809, "c": 8.414, "beta": 106.9}, "sites": [["Mn", "4c", 0.1974, 0, 0.6495], ["P", "4c", 0.0842, 0.97, 0.2063], ["S", "2a", 0, 0.1929, 0], ["S", "4c", 0.0414, 0.7604, 0.7294], ["S", "4c", 0.1407, 0.2232, 0.3898], ["S", "4c", 0.2306, 0.8027, 0.1524]], "relaxed_in": "r²SCAN", "starting_structure": "a calculated one from the Open Quantum Materials Database"}, "ground_state": {"method": "r²SCAN", "program": "dft", "energy_above_hull_meV_per_atom": 54, "magnetic_order": "antiferromagnetic"}, "notes_on_the_results": {"notes": ["The direction of the lowest principal value lies along b.", "The conductivity would be 32% higher without four-phonon scattering, and unchanged in the relaxation-time approximation.", "Our own correction for the longest sound waves, which phono3py's mesh samples poorly, gives 12% of the conductivity.", "The grains' walls are taken to scatter every phonon. The conductivity in grains includes 0.21 W/(m K) of tunnelling, which was calculated again with the walls' scattering added to the modes' widths. The values by axis within one grain include tunnelling.", "Tunnelling isn't calculated again for the mean values without four-phonon scattering and with one isotope of each element, but is held at 0.20 W/(m K).", "By the fitted force constants, the lowest optical mode at Γ is 55 cm⁻¹, moving the atoms mostly along a, with 52% of its kinetic energy on S (20% on S2 and 19% on S3), 37% on Mn and 11% on P; and the lowest mode of the waves that double the cell, at q = (0, 0, 1/2), is 30 cm⁻¹, with 54% of its kinetic energy on S (18% on S4 and 17% on S2), 33% on Mn and 13% on P. Under 40 cm⁻¹ the fit can be off by tens of cm⁻¹, and can hide a weak instability. A mode can be low because its atoms are heavy, so these shares needn't show which atom is held most loosely.", "At 600 K its phonons are strongly damped. Heat then also shifts their frequencies, which is left out, and can change the value by a third or more.", "A separate calculation of its harmonic spectrum, by frozen waves, found no imaginary mode at its own wavevectors.", "The remaining notes are on the crystal's structure and ground state.", "Without a U, the gap in r²SCAN of a compound with moments on an open d shell can be several times too narrow."]}, "run_times": {"this_property": ["Drawing of randomly displaced supercells: 2 s on 4 vCPUs (Intel Xeon).", "r²SCAN single point, 74 runs (spin-polarised): from 9 s (66 atoms, 3 k-points) to 2.0 min (110 atoms, 9 k-points) on 16 vCPUs, summing to 48 min.", "PBEsol+U single point (22 atoms, 24 k-points, spin-polarised): 19 s on 4 vCPUs (Intel Xeon).", "PBEsol+U single point (22 atoms, 100 k-points, spin-polarised): 27 s on 16 vCPUs (Intel Xeon).", "PBEsol+U relaxation (22 atoms, 24 k-points, spin-polarised, 10 steps): 14 s on 16 vCPUs (AMD EPYC).", "PBEsol+U single point with band energies, 2 runs (22 atoms, 100 k-points, spin-polarised): 16 s (bands at 42 k-points) and 19 s (bands at 62 k-points) on 16 vCPUs (AMD EPYC).", "PBEsol+U DFPT permittivity and Born charges with their ground state (22 atoms, 36 k-points, further k-points of its own for the field's response, spin-polarised): 63 s on 16 vCPUs (Intel Xeon).", "phono3py and FourPhonon, phonon Boltzmann transport with three-phonon scattering and randomly sampled four-phonon processes, after a fit of force constants to given forces (11 atoms, 770 three-phonon q-points): 7.2 min on 16 vCPUs (AMD EPYC).", "Together these used 15 vCPU-hours."]}}